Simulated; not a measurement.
{"formula": "Ni9CuGe2", "space_group": "P4/mmm", "property": "magnetocrystalline anisotropy and orbital moments", "method": {"name": "r²SCAN with spin–orbit coupling, in the projected form, by second variation, summed by tetrahedra, without the spins' canting", "program": "dft", "known_error": "On 20 ferromagnetic metals in our tests, given their measured structures and orders, it had the measured easy direction for 16 and the anisotropy constant within a factor of two for 10, but another order can reverse its sign. r²SCAN has no unique form for spins that can tilt. On 60 random magnets with small cells, in the DFT code but with smearing, older PAW data and coarser k-meshes, the spin–orbit part in its multicollinear form, which we trust less, differed from the projected form's by a median of 21%, and had the other sign for 6."}, "notes": ["The anisotropy field is 2K/M, the magnetic hardness is √(K/μ₀M²), and the bound on the energy product is for a coercivity as large as that field.", "The anisotropy is for 0 K, and includes the dipolar energy. We haven't tested the orbital moments against measurements.", "An element's sites are numbered as they come in the structure.", "The remaining notes are on the crystal's structure and ground state.", "r²SCAN can give a metal moments that are too large, or that the real one lacks, and can choose the wrong order."], "values": {"anisotropy_constant_MJ_per_m3": 0.17, "anisotropy_energy_meV_per_magnetic_atom": 0.029, "easy_axis": "c", "direction_is_clear_of_the_k_point_error": true, "anisotropy_field_T": 1.6, "magnetic_hardness_parameter": 1.73, "bound_on_the_energy_product_kJ_per_m3": 15, "spin_magnetisation_T": 0.27, "orbital_moments_μB": {"spins along c": {"Ni1": 0.05, "Ni2": 0.017, "Ni3": 0.012, "Ni4": 0.026, "Cu": 0.006}, "spins along a": {"Ni1": 0.043, "Ni2": 0.012, "Ni3": 0.017, "Ni4": 0.028, "Cu": 0.004}}}, "structure": {"cell": {"a": 3.531, "c": 10.534}, "sites": [["Ni", "1a", 0, 0, 0], ["Ni", "2e", 0, 0.5, 0.5], ["Ni", "2g", 0, 0, 0.334], ["Ni", "4i", 0, 0.5, 0.165], ["Cu", "1c", 0.5, 0.5, 0], ["Ge", "2h", 0.5, 0.5, 0.3291]], "relaxed_in": "r²SCAN", "starting_structure": "a calculated one from the Alexandria database"}, "ground_state": {"method": "r²SCAN", "program": "dft", "energy_above_hull_meV_per_atom": 36, "magnetic_order": "ferromagnetic"}, "notes_on_the_results": {"notes": ["Spin–orbit coupling is added to the collinear state by second variation. In r²SCAN the spin moments within atomic spheres are Ni1 0.68, Ni2 0.23, Ni3 0.27, Ni4 0.43, Cu 0.04 μB.", "The easy axis is c. Spins at right angles to it, along a, cost 0.0286 meV per magnetic atom more, so K = 0.175 MJ/m³, to within about 0.064 from the k-points and how they are summed.", "In meV per magnetic atom, the energy along a less that along c is made of +0.0319 from spin–orbit coupling in second variation with smearing, −0.0029 from removing the smearing and −0.0004 from the dipolar fields between the atoms (without a sample's shape). Half the change in each element's spin–orbit energy is Ni +0.0236, Cu +0.0021, Ge +0.0033. That splits what two elements cause together equally between them, and would add up to the first part if second order were exact.", "Orbital moments are means over a site's atoms, projected on orthogonalised (Löwdin) atomic orbitals, in second variation, and positive where parallel to the atom's spin.", "The dipolar part is summed over the spin density of the run without spin–orbit coupling. It leaves out each atom's field on itself, taking an atom to be all the points that lie nearest to it.", "In its projected form, r²SCAN sees the spin density only along the direction that is being tested, so a tilt of the spins away from that direction has no exchange field. Symmetry lets the spins cant when they lie along some of these directions. The projected form leaves out the energy of that canting, which can exceed the whole anisotropy, and reverse its sign.", "The finest k-mesh has 2,304 points. The directions' energies are summed on it by tetrahedra, which have no smearing but converge more slowly with the k-mesh. The density, the spin and orbital moments and the elements' shares have a Gaussian smearing of 0.1 eV. The PAW data and the cutoff, of 528 eV, are the defaults of the DFT code."]}, "run_times": {"this_property": ["r²SCAN single point (12 atoms, 288 k-points, spin-polarised): 35 s on 4 vCPUs (Intel Xeon).", "NumPy and SciPy, dipolar sum over the spin density: 7 s on 4 vCPUs (Intel Xeon).", "r²SCAN single point with force-theorem magnetic anisotropy, continued from the converged state (12 atoms, 288 k-points, 2,304-point k-mesh for the non-self-consistent bands, spin-polarised): 5.3 min on 4 vCPUs (Intel Xeon).", "Together these used 24 vCPU-minutes."]}}